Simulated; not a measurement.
{"formula": "Y8PtZn2", "space_group": "C2/m", "property": "plasma frequency and Fermi velocity", "method": {"name": "r²SCAN", "program": "The DFT code and BoltzTraP2 26.3.1", "known_error": "In our tests on 28 metals, its plasma frequencies missed the measured ones by 13% in the median and were mostly too high, most of all in the magnets Fe and FeSn, at 1.7 and 2.6 times the measured."}, "notes": ["BoltzTraP2 interpolated the bands from 1504 irreducible k-points. The sums over the Fermi surface are at 300 K, without spin–orbit coupling. The plasma frequency is Drude's, unscreened. All electrons are taken to have one mean free path λ, which isn't calculated. Correlations that make electrons heavier are left out.", "These are the figures of the magnetic order that is given, and can change much with that order."], "caution": "The crystal's structure or ground state is in some doubt; see the notes after the results.", "values": {"plasma_frequency_eV": 2.02, "rms_fermi_velocity_1e5_m_per_s": 2.41, "resistivity_times_mean_free_path_1e-16_ohm_m2": 31.4, "lowest_plasma_frequency_eV": 1.9, "highest_plasma_frequency_eV": 2.19, "resistivity_times_mean_free_path_along_best_axis_1e-16_ohm_m2": 27.3, "resistivity_times_mean_free_path_along_worst_axis_1e-16_ohm_m2": 34.8, "spin_polarisation_of_current_percent": 10}, "structure": {"cell": {"a": 17.752, "b": 5.105, "c": 6.731, "beta": 103.07}, "sites": [["Y", "4i", 0.0885, 0, 0.4393], ["Y", "4i", 0.1605, 0, 0.9694], ["Y", "4i", 0.2958, 0, 0.6708], ["Y", "4i", 0.4704, 0, 0.2177], ["Pt", "2a", 0, 0, 0], ["Zn", "4i", 0.309, 0, 0.2601]], "relaxed_in": "r²SCAN", "starting_structure": "a calculated one from the Alexandria database"}, "ground_state": {"method": "r²SCAN", "program": "dft", "energy_above_hull_meV_per_atom": 67, "magnetic_order": "ferromagnetic"}, "notes_on_the_results": {"notes": ["The plasma frequency is 2.19 eV at 18° from the normal to the bc plane, 1.96 at 18° from c and 1.90 along b, with a root mean square of 2.02.", "The resistivity times λ is 27.3 × 10⁻¹⁶ Ω m² at 16° from the normal to the bc plane, 33.1 along b and 34.8 at 16° from c, with a harmonic mean of 31.4.", "The mean plasma frequency is 1.50 eV for the majority spin and 1.35 eV for the minority spin, which add in squares. In these sums the two spins have 0.38 and 0.34 states per eV and atom, with root-mean-square velocities of 2.46 and 2.35 × 10⁵ m/s. With one relaxation time, the current's spin polarisation is 10%, in favour of the majority spin.", "The remaining notes are on the crystal's structure and ground state.", "DFT often gives a metal weak moments that the real one lacks, so this one's may not be real."]}, "run_times": {"this_property": ["r²SCAN single point with band energies, 8 runs (11 atoms, 320 k-points, spin-polarised): from 56 s (bands at 320 k-points) to 1.8 min (bands at 752 k-points) on 16 vCPUs (AMD EPYC), summing to 11 min.", "BoltzTraP2, band interpolation and Boltzmann transport, 4 runs (11 atoms): from 4 s (15 bands, 80 irreducible k-points) to 12 s (17 bands, 1,504 irreducible k-points) on 4 vCPUs (Intel Xeon), summing to 25 s.", "Together these used 3.0 vCPU-hours."]}}